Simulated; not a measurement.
{"formula": "Ni3RhAs8", "space_group": "P2/m", "property": "Bader charges", "method": {"name": "r²SCAN, with Bader's analysis of the density", "program": "our DFT code", "known_error": "In our tests on over 100 crystals, our DFT code's and VASP's mean charges of an element differed by 0.01 e in the median, and by about 0.3 e at most, in perchlorates, where our DFT code's match a calculation with all the electrons."}, "notes": ["Sites are numbered by element in the order of the structure's list, and are given only where an element's atoms differ by 0.05 e or more.", "A Bader charge is not an oxidation state: in a salt it's usually smaller, and in an alloy it also counts how the atoms share the space.", "Our own script averages the atoms' charges, and gives any maximum of the density on a bond between two like atoms of a non-metal or metalloid to those atoms.", "Electrons between the atoms, as in an electride, count as an atom's unless the density has a maximum there."], "values": {"mean_charges_e": {"Ni": 0.09, "Rh": -0.16, "As": -0.02}, "charges_of_unlike_sites_e": {"As1": 0.0, "As2": -0.06, "As3": -0.04, "As4": 0.04}, "mean_basin_volumes_Å3": {"Ni": 11.6, "Rh": 16.2, "As": 18.6}}, "structure": {"cell": {"a": 4.848, "b": 3.523, "c": 11.688, "beta": 90.07}, "sites": [["Ni", "1a", 0, 0, 0], ["Ni", "2n", 0.4989, 0.5, 0.7542], ["Rh", "1c", 0, 0, 0.5], ["As", "2m", 0.2043, 0, 0.6904], ["As", "2m", 0.2006, 0, 0.1835], ["As", "2n", 0.2979, 0.5, 0.9366], ["As", "2n", 0.3106, 0.5, 0.4312]], "relaxed_in": "r²SCAN", "starting_structure": "a calculated one, made by putting other elements into a structure from the Materials Project or the Crystallography Open Database and relaxing it with the learned potential PET-OMat"}, "ground_state": {"method": "r²SCAN", "program": "our DFT code", "energy_above_hull_meV_per_atom": 16, "magnetic_order": "none"}, "run_times": {"this_property": ["Our DFT code, r²SCAN single point with Bader charges (12 atoms, 420 k-points): 42 s on 16 vCPUs (Intel Xeon)."]}}